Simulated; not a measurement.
{"material": "amorphous Ge₃₅Sb₃₁Se₂₅S₉", "family": "infrared chalcogenide glasses", "design": {"base": "Ge", "second": "Se", "second_percent": 25, "third": "Sb", "third_percent": 31, "fourth": "S", "fourth_percent": 9}, "nominal_atomic_percent": {"Ge": 35.0, "S": 9.0, "Sb": 31.0, "Se": 25.0}, "method": "One cell of this glass, which learned potentials quenched from the melt and DFT then relaxed. One cell's values scatter about the glass's. The melts were cooled under a load, which was chosen to bring six trial glasses near their measured densities. So fast a quench leaves more disorder than a real glass has, and the composition may really crystallise or unmix. VASP then calculated the cells in r²SCAN+rVV10 at one k-point, without spin. A cell counts as relaxed if no force is over 0.15 eV/Å. A learned potential proposes how the ions follow a strain or a field, and directions in which it slides are pinned. That can leave one cell's modulus a fifth too high. The moduli are Voigt's averages, an upper bound. Neighbours are counted within 0.4 Å of the sum of their covalent radii but not across four-membered rings, and their means are over the atoms. The mean bond length averages each kind of bond's median. The formation energy is from the elements' crystals and molecules, whose runs had their own cutoff and k-meshes, with no correction. The electrons' responses are plain r²SCAN's. The spectrum is of independent electrons on a finer mesh, with the empty bands raised by HSE06's shift. Tauc's line is fitted where α is 100,000 to 400,000 per cm. The index is at 1550 nm, from that spectrum alone. The index leaves out the defects' absorption, below the Tauc gap or under 0.25 eV in r²SCAN. A nearly gapless cell's index can be a fifth from the others'.", "check_against_measurements": {"summary": "Against measurements on chalcogenide films and glasses, this method's mean error, and its root-mean-square error in a change, were: density 3% low and 4% (32 cases, and 1 with no value); Young's modulus 14% low and 20% (32 cases); index 7% high and 11% (18 cases); dielectric constant κ 4% high and 24% (8 cases, and 2 with no value); Tauc gap 22% low and 29% (27 cases). Over amorphous materials of all sorts, they were 1% high and 2% for 50 bond lengths, and 1% high and 13% for 53 coordination numbers. Between like materials the Tauc gap did no better than predicting no change. There were too few cases to judge dielectric constant κ. No formation energy or thermal conductivity was compared.", "properties": {"density": {"bar": "met", "least_change_taken_as_resolved": "10%"}, "Young's modulus": {"bar": "missed, with an error in a change of 20%, against a bar of 13% and 44% for predicting no change", "least_change_taken_as_resolved": "22%"}, "refractive index": {"bar": "missed, with an error in a change of 11%, against a bar of 3.5% and 22% for predicting no change", "least_change_taken_as_resolved": "13%"}, "mean bond length": {"bar": "missed, with an error in a change of 2.7% among films, against a bar of 2% and 22% for predicting no change", "least_change_taken_as_resolved": "4%"}, "mean coordination number": {"bar": "missed, with an error in a change of 13% (15% among films), against a bar of 10% and 69% for predicting no change", "least_change_taken_as_resolved": "17%"}}, "failed": {"Tauc gap, between like materials": "an error in a change of 29%, against a bar of 9% and 24% for predicting no change"}}, "atoms_in_the_cell": {"Ge": 34, "S": 9, "Sb": 30, "Se": 24}, "density_g_per_cm3": 5.127, "youngs_modulus_gpa": 34.1, "mean_coordination": 3.052, "mean_bond_length_angstrom": 2.588, "formation_energy_ev_per_atom": -0.022, "refractive_index": 4.49, "bulk_modulus_gpa": 23.986, "shear_modulus_gpa": 13.499, "hse06_gap_between_levels_at_gamma_ev": 0.632, "failures": ["It gave no response to a field. Its gap in r²SCAN is under 0.25 eV, which is too narrow for a finite field."], "structure_from_the_learned_potential": {"cubic_cell_side_angstrom": 13.862, "positions_angstrom": {"Ge": [[10.919, 13.792, 0.657], [12.738, 12.035, 11.934], [8.035, 11.121, 10.902], [0.654, 3.98, 1.159], [5.6, 8.473, 9.118], [12.49, 6.13, 5.024], [9.316, 3.845, 12.859], [6.381, 13.045, 10.621], [3.709, 1.334, 8.251], [6.065, 4.322, 13.76], [10.1, 12.964, 8.161], [12.608, 8.91, 13.402], [0.571, 9.303, 5.13], [8.107, 8.362, 8.673], [11.729, 7.259, 7.083], [7.934, 5.01, 6.821], [5.441, 13.608, 4.008], [12.801, 5.288, 12.259], [9.413, 12.143, 3.885], [11.333, 8.927, 10.205], [4.447, 0.62, 0.346], [13.269, 12.779, 4.1], [4.292, 10.531, 12.567], [5.197, 4.74, 8.983], [10.281, 1.963, 5.401], [7.726, 13.679, 7.334], [3.176, 2.744, 0.025], [6.753, 10.447, 2.444], [4.197, 4.812, 6.758], [0.568, 4.979, 8.057], [7.345, 12.57, 5.147], [4.478, 13.033, 12.148], [2.596, 10.516, 4.38], [9.24, 7.187, 6.789]], "S": [[10.791, 5.538, 13.659], [7.394, 5.011, 9.029], [12.904, 7.572, 11.468], [11.084, 10.334, 12.131], [11.305, 1.878, 13.455], [12.654, 12.435, 0.456], [0.556, 10.439, 12.758], [10.138, 3.713, 10.7], [8.228, 10.637, 8.577]], "Sb": [[11.642, 1.823, 10.969], [1.961, 11.194, 9.417], [1.776, 10.386, 1.904], [4.153, 8.412, 4.555], [3.245, 7.82, 1.84], [12.544, 11.526, 8.509], [2.308, 6.745, 7.014], [13.667, 13.408, 6.673], [4.127, 10.236, 7.667], [1.41, 0.517, 3.343], [9.279, 10.748, 1.597], [10.572, 10.389, 5.498], [8.909, 8.303, 4.367], [7.683, 2.266, 6.104], [7.839, 7.217, 0.426], [1.025, 1.755, 8.752], [12.631, 10.252, 3.444], [7.477, 1.524, 10.187], [2.216, 9.165, 11.436], [6.593, 9.942, 5.097], [5.492, 9.001, 0.631], [2.002, 13.136, 0.852], [6.096, 2.378, 3.644], [7.026, 1.775, 13.688], [5.282, 12.924, 8.235], [13.719, 9.026, 7.678], [11.064, 0.284, 3.365], [3.06, 12.992, 5.272], [10.628, 4.68, 2.279], [1.183, 6.742, 4.379]], "Se": [[0.887, 2.335, 13.31], [2.428, 13.338, 10.933], [9.295, 7.636, 10.613], [11.442, 1.154, 7.396], [6.01, 5.833, 5.595], [4.813, 2.598, 10.067], [0.471, 6.104, 0.202], [8.173, 1.895, 2.171], [2.738, 3.65, 2.259], [6.551, 5.55, 1.943], [9.866, 13.745, 10.532], [12.852, 3.347, 2.712], [5.53, 12.434, 1.928], [4.116, 2.496, 6.122], [1.483, 4.032, 10.029], [6.12, 9.465, 11.283], [7.392, 5.647, 12.234], [8.858, 12.787, 0.028], [11.494, 7.045, 3.02], [10.724, 4.323, 5.223], [0.501, 3.074, 6.592], [4.271, 6.654, 10.073], [3.939, 4.754, 12.839], [12.182, 5.532, 8.658]]}}, "structure_relaxed_by_dft": {"cubic_cell_side_angstrom": 13.908, "positions_angstrom": {"Ge": [[10.852, 13.807, 0.756], [12.757, 12.2, 11.983], [7.821, 11.174, 11.105], [0.616, 4.044, 1.419], [5.678, 8.262, 8.927], [12.629, 5.611, 5.081], [9.396, 3.594, 12.827], [6.296, 13.163, 10.526], [3.783, 1.328, 8.184], [6.179, 4.3, 13.719], [10.144, 12.791, 8.269], [12.725, 9.23, 13.574], [0.632, 9.529, 5.151], [8.257, 8.416, 8.864], [11.954, 7.294, 6.911], [8.302, 5.412, 6.74], [5.463, 13.566, 4.044], [12.837, 5.38, 12.548], [9.434, 12.318, 3.826], [11.518, 8.924, 10.352], [4.487, 0.679, 0.313], [13.074, 13.039, 4.085], [4.224, 10.695, 12.414], [5.496, 4.652, 8.85], [9.89, 1.791, 5.833], [7.642, 13.253, 7.343], [3.168, 2.841, 0.187], [6.759, 10.48, 2.338], [4.473, 4.789, 6.65], [0.582, 5.08, 8.366], [7.33, 12.38, 5.095], [4.398, 13.245, 12.091], [2.705, 10.486, 4.188], [9.46, 7.574, 6.897]], "S": [[10.66, 5.416, 13.829], [7.717, 4.93, 8.881], [12.981, 7.661, 11.796], [11.138, 10.437, 12.187], [11.255, 1.857, 13.48], [12.732, 12.6, 0.409], [0.629, 10.648, 12.641], [10.423, 3.608, 10.726], [8.371, 10.659, 8.838]], "Sb": [[11.689, 1.535, 11.038], [2.144, 11.795, 9.175], [1.677, 10.547, 1.739], [3.996, 8.128, 3.949], [3.042, 8.024, 1.152], [12.916, 11.698, 8.669], [2.468, 6.708, 7.127], [13.552, 13.699, 6.712], [3.968, 9.21, 7.117], [1.452, 0.468, 3.454], [9.354, 10.789, 1.617], [10.645, 10.606, 5.511], [9.03, 8.479, 4.446], [7.427, 1.951, 6.824], [7.929, 7.309, 13.865], [1.129, 1.772, 8.851], [12.653, 10.44, 3.461], [7.506, 1.629, 10.244], [2.159, 9.532, 11.042], [6.546, 9.844, 4.968], [5.538, 9.124, 0.375], [1.986, 13.321, 0.883], [6.255, 2.251, 4.034], [7.054, 1.707, 13.721], [5.052, 12.747, 8.209], [13.794, 9.14, 7.662], [10.855, 0.62, 3.386], [3.128, 12.9, 5.257], [10.584, 4.679, 2.356], [1.27, 6.978, 4.532]], "Se": [[0.85, 2.455, 13.55], [2.187, 13.609, 11.13], [9.451, 7.613, 10.772], [11.451, 1.121, 7.707], [6.303, 5.672, 5.352], [4.886, 2.626, 10.012], [0.347, 6.19, 0.524], [8.147, 1.869, 2.314], [2.751, 3.752, 2.452], [6.942, 5.63, 1.711], [9.767, 13.667, 10.64], [12.759, 3.209, 2.777], [5.379, 12.4, 1.921], [3.911, 2.504, 6.048], [1.517, 4.039, 10.254], [5.909, 9.454, 11.056], [7.412, 5.556, 12.051], [8.853, 12.702, 13.845], [11.678, 6.877, 3.171], [10.209, 4.232, 5.724], [0.485, 3.299, 6.791], [4.471, 6.457, 10.022], [3.981, 4.809, 12.993], [12.324, 5.887, 8.881]]}}, "run_times": ["melt and quench on a learned NEP in LAMMPS, and an anneal on PET-MAD-S 1.6, 6 runs (97 to 103 atoms): 1,100 to 1,210 s each on 4 vCPUs (AMD EPYC).", "r²SCAN+rVV10 relaxation in VASP, 6 runs (97 to 103 atoms): 847 to 1,423 s each on 16 vCPUs (AMD EPYC, Intel Xeon).", "r²SCAN response to a field in VASP, 3 runs (97 to 103 atoms): 1,468 to 2,233 s each on 16 vCPUs (Intel Xeon).", "r²SCAN+rVV10 force constants in VASP, 3 runs (97 to 103 atoms): 331 to 763 s each on 16 vCPUs (AMD EPYC, Intel Xeon).", "r²SCAN+rVV10 elastic constants in VASP, 6 runs (97 to 103 atoms): 843 to 1,331 s each on 16 vCPUs (AMD EPYC, Intel Xeon).", "HSE06 levels in VASP, 4 runs (97 to 103 atoms): 147 to 238 s each on 16 vCPUs (AMD EPYC, Intel Xeon).", "r²SCAN optical spectrum in VASP, 4 runs (97 to 103 atoms): 411 to 827 s each on 16 vCPUs (AMD EPYC, Intel Xeon).", "r²SCAN response to a field in VASP, with no result: 67 s on 16 vCPUs (AMD EPYC)."]}